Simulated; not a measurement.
{"formula": "Sn3O4", "space_group": "P2_1/c", "property": "pair of antisites", "of": {"defect": "O and Sn on each other's sites", "ends_as": "another defect, in which an exchanged atom lies far from the site that it was given", "charge": 0}, "method": {"name": "r²SCAN+rVV10 supercell, relaxed in a fixed cell", "program": "dft", "known_error": "It wasn't checked against measurement; in seven tests a larger cell changed it by up to 0.34 eV, and may change it by more where the two atoms aren't neighbours or leave their sites."}, "notes": ["Two nearby atoms of unlike elements, from among O and Sn, were exchanged in a supercell of 70 atoms that repeats every 10.4 Å, and all atoms were relaxed in the fixed cell.", "Only the neutral defect was calculated, though in a crystal with a gap a charged one may cost less.", "An element's sites are numbered in the order in which the structure lists them.", "The values leave out spin–orbit coupling.", "The remaining notes are on the crystal's structure and ground state.", "The gap in r²SCAN+rVV10 is typically 20 to 30% too narrow, by our tests."], "caution": "Some of these results are doubtful; see the notes after them.", "values": {"energy_to_exchange_two_nearby_atoms_eV": 9.61}, "structure": {"cell": {"a": 8.142, "b": 4.843, "c": 5.751, "beta": 94.85}, "sites": [["Sn", "2a", 0, 0, 0], ["Sn", "4e", 0.3263, 0.0018, 0.7091], ["O", "4e", 0.0965, 0.1975, 0.7245], ["O", "4e", 0.2313, 0.6802, 0.5028]], "relaxed_in": "r²SCAN+rVV10", "starting_structure": "a calculated one from the Materials Cloud three-dimensional crystals database, as copied in the data set Massive Atomic Diversity"}, "ground_state": {"method": "r²SCAN+rVV10", "program": "dft", "energy_above_hull_meV_per_atom": 25, "magnetic_order": "none"}, "notes_on_the_results": {"notes": ["The cheapest pair that stays exchanged is O1–Sn2 (3.54 Å), whose exchange takes 9.61 eV.", "The exchanged Sn ends 1.3 Å and the exchanged O ends 1.2 Å from the site that it was given, so the energy is that of what the swap turns into, and not of a plain pair of antisites. The distances that shorten by 0.4 Å or more, to under 3.6 Å, are 1 O–Sn from 3.54 to 2.01 Å, 2 O–Sn from 2.92 to 2.13 Å, 1 O–O from 2.07 to 1.46 Å, 2 Sn–Sn from 3.74 to 3.23 Å, 1 Sn–Sn from 4.29 to 3.40 Å, 1 O–Sn from 3.54 to 2.75 Å and 6 more, which may include new bonds. Besides, 2 Sn and 1 O move by 0.6 to 1.3 Å.", "The crystal's gap in r²SCAN+rVV10 is 2.08 eV, and the swap leaves 2.0 electrons in it, about 1.0 eV above the valence band. Its empty levels lie down to about 0.2 eV under the conduction band.", "A learned potential (PET-OMat) finds that O1–Sn2 (3.54 Å) goes back, so DFT started that pair from the undistorted crystal. Also relaxed: O1–Sn2 (3.92 Å), 0.09 eV higher; O1–Sn2 (3.79 Å) from a pushed guess, 0.71 eV higher; O2–Sn1 (3.66 Å), 2.47 eV higher; O1–Sn1 (3.68 Å), 3.09 eV higher. O2–Sn2 (2.07 Å), O2–Sn2 (2.11 Å), O1–Sn2 (2.11 Å), O2–Sn1 (2.07 Å), O1–Sn1 (2.06 Å), O2–Sn2 (3.93 Å) and O2–Sn2 (3.56 Å) don't count, since on relaxing one of the two atoms goes back to its own site. A further pair was relaxed only with that potential, which can't rule out O2–Sn1 (3.88 Å). The relaxation kept any symmetry that the pair has, which may be all that stops its atoms from going back."]}, "run_times": {"this_property": ["The learned potential PET-OMat, relaxations of a supercell with an antisite pair, 2 runs (70 atoms): 44 s (5 defect positions) and 2.4 min (8 defect positions) on 16 vCPUs (AMD EPYC).", "r²SCAN+rVV10 relaxation in a fixed cell, 13 runs (70 atoms, 8 k-points): from 43 s (5 steps) to 2.4 min (23 steps) on 16 vCPUs, summing to 21 min.", "r²SCAN+rVV10 single point, 26 runs (70 atoms): from 33 s to 88 s (both of those: 8 k-points, spin-polarised) on 16 vCPUs, summing to 21 min.", "r²SCAN+rVV10 single point, 2 runs (14 atoms): 9 s (40 k-points) and 15 s (90 k-points) on 4 vCPUs (AMD EPYC).", "Together these used 12 vCPU-hours.", "Its runs, timed or not, include those on the perfect crystal."]}}